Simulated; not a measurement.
{"formula": "Zr4CoCu3", "space_group": "Pmm2", "property": "plasma frequency and Fermi velocity", "method": {"name": "r²SCAN", "program": "The DFT code and BoltzTraP2 26.3.1", "known_error": "In our tests on 28 metals, its plasma frequencies missed the measured ones by 13% in the median and were mostly too high, most of all in the magnets Fe and FeSn, at 1.7 and 2.6 times the measured."}, "notes": ["BoltzTraP2 interpolated the bands from 960 irreducible k-points. The sums over the Fermi surface are at 300 K, without spin–orbit coupling. The plasma frequency is Drude's, unscreened. All electrons are taken to have one mean free path λ, which isn't calculated. Correlations that make electrons heavier are left out.", "These are the figures of the magnetic order that is given, and can change much with that order.", "The remaining notes are on the crystal's structure and ground state.", "r²SCAN puts the magnetic metals Cr, Fe and Co too low in energy beside many of their compounds, so one that has been made can seem unstable, most of all where that element is among its competing phases.", "r²SCAN can give a metal moments that are too large, or that the real one lacks, and can choose the wrong order."], "values": {"plasma_frequency_eV": 2.19, "rms_fermi_velocity_1e5_m_per_s": 2.29, "resistivity_times_mean_free_path_1e-16_ohm_m2": 26.2, "lowest_plasma_frequency_eV": 1.43, "highest_plasma_frequency_eV": 2.93, "resistivity_times_mean_free_path_along_best_axis_1e-16_ohm_m2": 16.0, "resistivity_times_mean_free_path_along_worst_axis_1e-16_ohm_m2": 56.4}, "structure": {"cell": {"a": 3.265, "b": 4.16, "c": 10.171}, "sites": [["Zr", "1a", 0, 0, 0], ["Zr", "1b", 0, 0.5, 0.2984], ["Zr", "1c", 0.5, 0, 0.5178], ["Zr", "1d", 0.5, 0.5, 0.7938], ["Co", "1a", 0, 0, 0.7344], ["Cu", "1b", 0, 0.5, 0.5759], ["Cu", "1c", 0.5, 0, 0.2265], ["Cu", "1d", 0.5, 0.5, 0.0775]], "relaxed_in": "r²SCAN", "starting_structure": "a calculated one from the Alexandria database"}, "ground_state": {"method": "r²SCAN", "program": "dft", "energy_above_hull_meV_per_atom": 35, "magnetic_order": "antiferromagnetic"}, "notes_on_the_results": {"notes": ["The plasma frequency is 2.93 eV along a, 1.96 along b and 1.43 along c, with a root mean square of 2.19. On their own k-mesh, these sums have 0.61 states per eV and atom at the Fermi level.", "The resistivity times λ is 16.0 × 10⁻¹⁶ Ω m² along a, 29.3 along b and 56.4 along c, with a harmonic mean of 26.2."]}, "run_times": {"this_property": ["r²SCAN single point with band energies, 10 runs (16 atoms, 320 k-points, spin-polarised): from 70 s (bands at 68 k-points) to 3.2 min (bands at 320 k-points) on 16 vCPUs (AMD EPYC), summing to 22 min.", "BoltzTraP2, band interpolation and Boltzmann transport, 4 runs (16 atoms, 26 bands): from 6 s (68 irreducible k-points) to 14 s (960 irreducible k-points) on 4 vCPUs (AMD EPYC), summing to 36 s.", "Together these used 5.9 vCPU-hours."]}}